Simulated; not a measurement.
{"formula": "C8H20Br2CoO6", "space_group": "P-1", "property": "relaxed structure and formation energy", "method": {"name": "r²SCAN+rVV10", "program": "dft", "known_error": "On molecular and organic crystals with hydrogen in our tests, none with a Hubbard U, it put 14 formation energies 0.1 eV per atom below their measured enthalpies, and made volumes 5% too small, on average. Its competing phases and elements may have used one too. Put on one zero, their energies agreed within 0.13 meV per atom in nine of ten, but about one magnetic run in fifty ended in another state."}, "notes": ["The hull is built from a list of measured and predicted phases of these elements, in the same method. Most of those were relaxed by a learned potential and then loosely by DFT, which in a few left the potential's cell as it was.", "In our tests the cohesive energies of 22 transition metals missed by 0.4 eV per atom on average, and a compound carries its elements' errors in proportion.", "The formation energy leaves out zero-point energy, which matters with so much hydrogen.", "An organic compound can lie far above the hull and still keep, since its bonds change only over high barriers.", "The groups are judged by their atoms' distances, and leave out bonds to metals.", "A label such as H1 counts that element's sites, in the structure's order.", "Our list of phases has no other structure of this formula, so none was compared.", "Without a U, the gap in r²SCAN+rVV10 of a compound with moments on an open d shell can be several times too narrow.", "r²SCAN+rVV10 can choose the wrong magnetic order, or give one to a crystal that really has none."], "caution": "Some of these results are doubtful; see the notes after them.", "values": {"formation_energy_eV_per_atom": -0.489, "energy_above_hull_meV_per_atom": 161, "cohesive_energy_eV_per_atom": 4.1, "band_gap_eV": 1.83, "gap_is_direct": true, "least_direct_gap_eV": 1.83, "density_g_per_cm3": 2.08, "volume_Å3_per_atom": 9.32, "magnetic_order": "ferromagnetic", "kind_of_order_is_decided_in_this_method": false, "net_moment_μB_per_formula_unit": 3.0, "covalent_groups_of_non_metals_per_formula_unit": {"C4H8O2": 2, "H2O": 2}, "dimensions_of_bonding": 1, "is_polar": false, "nearest_neighbours_Å": {"H–O": 0.98, "H–C": 1.09, "C–O": 1.43, "Co–O": 2.05, "H–Br": 2.28}, "neighbours": {"Co": "4 O (2 at 2.05 and 2 at 2.14 Å) and 2 Br at 2.56 Å [CoO₄Br₂ octahedron, angles 87 to 93°]", "H1, H2, H3, H5, H6, H7, H8 and H10": "1 C at 1.09 to 1.10 Å", "H4": "1 O at 0.99 Å, facing 1 O at 1.75 Å (O–H···O 170°)", "H9": "1 O at 0.98 Å, facing 1 Br at 2.28 Å (O–H···Br 163°)", "C1, C2, C3 and C4": "2 H at 1.09 to 1.10 Å (109 to 110° apart), 1 O at 1.43 to 1.44 Å and 1 C at 1.51 Å (O–C–C 110°)", "O1": "2 C at 1.43 and 1.44 Å (110° apart)", "O2": "2 H at 0.98 and 0.99 Å (106° apart) and 1 Co at 2.05 Å", "O3": "2 C at 1.44 Å (109° apart) and 1 Co at 2.14 Å", "Br": "1 H at 2.28 Å (bonded to another atom) and 1 Co at 2.56 Å"}, "lowest_mixture_of_other_formulas": [{"formula": "CoBr2·6H2O", "space_group": "C2/m", "share_of_atoms": 0.568, "formation_energy_eV_per_atom": -1.022, "structure_is_from": "the Materials Project"}, {"formula": "CH4", "space_group": "I-43m", "share_of_atoms": 0.27, "formation_energy_eV_per_atom": -0.258, "structure_is_from": "the Materials Project"}, {"formula": "C", "share_of_atoms": 0.162}], "energy_above_that_mixture_meV_per_atom": 161}, "measured": ["Measured at 173 K: a = 5.821 Å, b = 6.978 Å, c = 10.275 Å, α = 99.64°, β = 101.64° and γ = 112.75° (Duan et al., CrystEngComm, 2011; COD 7206696). The relaxed volume is 4.9% smaller. In the measured cell, the relaxed fractional coordinates put every atom but H within 0.10 Å of its measured place, and every H within 0.27 Å. A measured place of H is often rough, above all where it was found with X-rays, which hardly see H and put it too near the atom that it is bonded to.", "Measured: volume 9.81 Å³/atom (173 K, diffraction)."], "structure": {"cell": {"a": 5.716, "b": 6.86, "c": 10.062, "alpha": 99.77, "beta": 102.04, "gamma": 111.76}, "sites": [["Co", "1a", 0, 0, 0], ["H", "2i", 0.1609, 0.2516, 0.7913], ["H", "2i", 0.1609, 0.4851, 0.9023], ["H", "2i", 0.2343, 0.6306, 0.3586], ["H", "2i", 0.2665, 0.9549, 0.2347], ["H", "2i", 0.2637, 0.7418, 0.5379], ["H", "2i", 0.3023, 0.1053, 0.6065], ["H", "2i", 0.3024, 0.2507, 0.4748], ["H", "2i", 0.3539, 0.5693, 0.1493], ["H", "2i", 0.4533, 1.0007, 0.1381], ["H", "2i", 0.4921, 0.3969, 0.2153], ["C", "2i", 0.2729, 0.3886, 0.8852], ["C", "2i", 0.332, 0.7779, 0.447], ["C", "2i", 0.3713, 0.1373, 0.5151], ["C", "2i", 0.4645, 0.4722, 0.1297], ["O", "2i", 0.2495, 0.9374, 0.4042], ["O", "2i", 0.2673, 0.9366, 0.1356], ["O", "2i", 0.3109, 0.2977, 0.0028], ["Br", "2i", 0.0981, 0.817, 0.7875]], "relaxed_in": "r²SCAN+rVV10", "before_relaxation": {"source": "a measured one from the Crystallography Open Database", "space_group": "P-1", "cell": {"a": 5.821, "b": 6.978, "c": 10.275, "alpha": 99.64, "beta": 101.64, "gamma": 112.75}, "sites": [["Co", "1a", 0, 0, 0], ["H", "2i", 0.173, 0.2726, 0.8007], ["H", "2i", 0.1835, 0.4812, 0.8999], ["H", "2i", 0.2578, 0.644, 0.3744], ["H", "2i", 0.266, 0.95, 0.208], ["H", "2i", 0.2666, 0.7489, 0.5277], ["H", "2i", 0.3064, 0.1094, 0.5862], ["H", "2i", 0.324, 0.2403, 0.4715], ["H", "2i", 0.3688, 0.5658, 0.1439], ["H", "2i", 0.419, 0.994, 0.137], ["H", "2i", 0.4814, 0.4133, 0.2064], ["C", "2i", 0.2772, 0.3909, 0.8866], ["C", "2i", 0.3344, 0.7803, 0.4489], ["C", "2i", 0.3733, 0.1333, 0.5062], ["C", "2i", 0.4596, 0.4741, 0.1268], ["O", "2i", 0.2596, 0.935, 0.4001], ["O", "2i", 0.2664, 0.9437, 0.1337], ["O", "2i", 0.3052, 0.301, 0.0023], ["Br", "2i", 0.1, 0.8211, 0.7917]]}}, "notes_on_the_results": {"notes": ["DFT reaches this structure both by itself and after a learned potential has taken the relaxation's first steps. No distortion of lower symmetry was looked for, except any that an order of spins or orbitals brings, so the crystal may be unstable against one.", "The lowest orders that were compared lie within 1 meV per magnetic atom of each other, so in this method the crystal would order only below about 10 K, if at all, unless other pairs of spins couple more strongly.", "The strongest bonds, judged by their lengths, form chains and separate C₄H₈O₂ groups, and the shortest contact between those is H–O at 1.75 Å. Between atoms other than H it is O–O at 2.73 Å.", "The formation energy is relative to ferromagnetic fcc Co (lower in r²SCAN+rVV10 than its usual form), H₂ molecules, graphite, O₂ molecules and solid Br₂.", "The magnetic order is undecided, since the lowest states are too close to rank with confidence.", "The band gap is direct, at the zone-boundary point k = (0.5, −0.5, 0). Both edges of the gap belong to the minority spin. Here k is in the reciprocal axes of the conventional cell."]}, "run_times": {"relaxation_and_ground_state": ["The learned potential PET-OMat, first guess at the structure, which DFT may not use (37 atoms): 16 s on 4 vCPUs (AMD EPYC).", "r²SCAN+rVV10 single point, 15 runs: from 8 s (37 atoms, 30 k-points, spin-polarised, light settings) to 17 s (37 atoms, 32 k-points, spin-polarised, light settings) on 16 vCPUs, summing to 3.1 min.", "r²SCAN+rVV10 relaxation, 5 runs (spin-polarised): from 19 s (37 atoms, 18 k-points, 9 steps) to 67 s (74 atoms, 70 k-points, 2 steps) on 16 vCPUs (AMD EPYC), summing to 3.0 min.", "r²SCAN+rVV10 single point with band energies, 3 runs (37 atoms, 140 k-points, spin-polarised): from 29 s (bands at 24 k-points) to 55 s (bands at 119 k-points) on 16 vCPUs (AMD EPYC), summing to 1.9 min.", "Together these used 2.1 vCPU-hours."]}}